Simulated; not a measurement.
{"formula": "Ca2SnS4", "space_group": "Pbam", "property": "band gap", "method": {"name": "HSE06, without phonons or spin–orbit coupling, but for the values that name the coupling", "program": "dft", "known_error": "In our tests on 150 semiconductors to which it gave 1 to 4 eV, HSE06 missed the measured gap by 0.3 eV on average, and was up to about 1 eV too narrow in ionic ones."}, "notes": ["The change that spin–orbit coupling makes to the gap is from HSE06 made self-consistent with it.", "Coordinates of k are in the reciprocal axes of the conventional cell."], "caution": "The crystal's structure or ground state is in some doubt; see the notes after the results.", "structure": {"cell": {"a": 7.079, "b": 11.453, "c": 3.948}, "sites": [["Ca", "4g", 0.0929, 0.3155, 0], ["Sn", "2b", 0, 0, 0.5], ["S", "4g", 0.2353, 0.0509, 0], ["S", "4h", 0.1254, 0.7971, 0.5]], "relaxed_in": "r²SCAN", "starting_structure": "a calculated one from the Alexandria database"}, "values": {"band_gap_eV": 1.71, "gap_type": "indirect", "valence_top_at": "Γ", "conduction_bottom_at": "zone-boundary point k = (0, 0, 0.5)", "least_direct_gap_eV": 1.81, "least_direct_gap_at": "zone-boundary point k = (0, 0, 0.5)", "band_gap_with_spin_orbit_eV": 1.7, "least_direct_gap_with_spin_orbit_eV": 1.81}, "measured": ["Measured on Ca2SnS4 (orthorhombic): band gap 2.32 eV."], "ground_state": {"method": "r²SCAN", "program": "dft", "energy_above_hull_meV_per_atom": 20, "band_gap_eV": 1.14, "band_gap_with_spin_orbit_eV": 1.13, "magnetic_order": "none"}, "notes_on_the_results": {"notes": ["The remaining notes are on the crystal's structure and ground state.", "Another structure of this formula, one from the Materials Project in space group Pnma, lies 19 meV per atom below the crystal."]}, "run_times": {"this_property": ["HSE06 single point with band energies, 2 runs (14 atoms, bands at 1 k-point): 13 s (18 k-points) and 20 s (48 k-points) on 16 vCPUs (AMD EPYC).", "HSE06+SOC single point with band energies (14 atoms, 18 k-points, bands at 1 k-point): 62 s on 16 vCPUs (AMD EPYC).", "Together these used 25 vCPU-minutes."]}}